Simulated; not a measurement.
{"formula": "ErFe4Al9Si6", "space_group": "P4_2/nmc", "property": "plasma frequency and Fermi velocity", "method": {"name": "r²SCAN", "program": "Our DFT code and BoltzTraP2 26.3.1", "known_error": "In our tests on 28 metals, its plasma frequencies missed the measured ones by 13% in the median and were mostly too high, most of all in the magnets Fe and FeSn, at 1.7 and 2.6 times the measured."}, "notes": ["BoltzTraP2 interpolated the bands from 360 irreducible k-points. The sums over the Fermi surface are at 300 K, without spin–orbit coupling. The plasma frequency is Drude's, unscreened. All electrons are taken to have one mean free path λ, which isn't calculated. Correlations that make electrons heavier are left out.", "The remaining notes are on the crystal's structure and ground state.", "Er is calculated as trivalent, with its 4f electrons held in the core, so their moment and levels are left out. Its PAW file is pslibrary's, regenerated with an added f projector that was set by agreement with VASP."], "caution": "Some of these results are doubtful; see the notes after them.", "values": {"plasma_frequency_eV": 0.54, "rms_fermi_velocity_1e5_m_per_s": 2.04, "resistivity_times_mean_free_path_1e-16_ohm_m2": 402, "lowest_plasma_frequency_eV": 0.51, "highest_plasma_frequency_eV": 0.59, "resistivity_times_mean_free_path_along_best_axis_1e-16_ohm_m2": 316, "resistivity_times_mean_free_path_along_worst_axis_1e-16_ohm_m2": 465}, "structure": {"origin_choice": 2, "cell": {"a": 8.584, "c": 15.049}, "sites": [["Er", "4d", 0.25, 0.25, 0.1639], ["Fe", "8f", 0.0052, 0.9948, 0.25], ["Fe", "8g", 0.25, 0.0282, 0.4999], ["Al", "4c", 0.75, 0.25, 0.5242], ["Al", "8g", 0.25, 0.068, 0.3394], ["Al", "8g", 0.25, 0.5935, 0.6475], ["Al", "16h", 0.0044, 0.5473, 0.4191], ["Si", "8g", 0.25, 0.0111, 0.8115], ["Si", "8g", 0.25, 0.1127, 0.9704], ["Si", "8g", 0.25, 0.5924, 0.1942]], "relaxed_in": "r²SCAN", "starting_structure": "a measured one from the Crystallography Open Database"}, "ground_state": {"method": "r²SCAN", "program": "our DFT code", "energy_above_hull_meV_per_atom": 0, "magnetic_order_without_4f_moments": "none"}, "notes_on_the_results": {"notes": ["The plasma frequency is 0.51 eV in the ab plane and 0.59 along c, with a root mean square of 0.54. On their own k-mesh, these sums have 0.037 states per eV and atom at the Fermi level.", "The resistivity times λ is 465 × 10⁻¹⁶ Ω m² in the ab plane and 316 along c, with a harmonic mean of 402.", "In this method it has few carriers, whose number rests on a slight overlap of the bands, so these figures are only rough.", "The remaining notes are on the crystal's structure and ground state.", "The ground state's bands, in r²SCAN, touch or overlap only slightly, and that functional can close a real gap."]}, "run_times": {"this_property": ["Our DFT code, r²SCAN single point with band energies, 9 runs (80 atoms, 75 k-points): from 51 s (bands at 15 k-points) to 7.5 min (bands at 320 k-points) on 16 vCPUs, summing to 40 min.", "BoltzTraP2, band interpolation and Boltzmann transport, 5 runs (80 atoms, 13 bands): from 2 s (15 irreducible k-points) to 3 s (360 irreducible k-points) on 4 vCPUs (AMD EPYC), summing to 12 s.", "Together these used 11 vCPU-hours."]}}